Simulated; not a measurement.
{"formula": "KAg2SbS4", "space_group": "I-42m", "property": "relaxed structure and ground state", "method": {"name": "r²SCANh", "program": "dft", "in_general": "The crystal is relaxed with density functional theory in a plane-wave PAW code, using r²SCANh, a hybrid of r²SCAN with a tenth of exact exchange, with spin. DFT starts from a learned potential's guess (PET-MAD or PET-OMat) where that lies near the starting structure, and from the starting structure too where the guess goes far. A few collinear magnetic orders are tried wherever a moment survives, and the relaxation keeps the starting symmetry unless such an order lowers it. All this is at 0 K, for perfectly ordered crystals, without zero-point energy, spin–orbit coupling, a Hubbard U or long-range dispersion forces. Here r²SCAN relaxes each crystal first and searches its magnetic orders. r²SCANh then relaxes it again on a coarser k-mesh, and its energy is corrected to the usual mesh by the change that r²SCAN shows between the two. That leaves an error of about 2 meV per atom in an insulator, and up to 20 in a metal. Where both functionals give a crystal no moments and a gap of over 0.15 eV, and r²SCAN shows that the coarser mesh displaces its structure, that is corrected in the same way."}, "structure": {"cell": {"a": 6.862, "c": 8.63}, "sites": [["K", "2a", 0, 0, 0], ["Ag", "4d", 0, 0.5, 0.25], ["Sb", "2b", 0, 0, 0.5], ["S", "8i", 0.1983, 0.1983, 0.3452]], "relaxed_in": "r²SCANh", "starting_structure": "a measured one from the Crystallography Open Database", "before_relaxation": {"space_group": "I-42m", "cell": {"a": 6.886, "c": 8.438}, "sites": [["K", "2a", 0, 0, 0], ["Ag", "4d", 0, 0.5, 0.25], ["Sb", "2b", 0, 0, 0.5], ["S", "8i", 0.199, 0.199, 0.342]]}}, "values": {"volume_Å3_per_atom": 25.4, "density_g_per_cm3": 4.13, "formation_energy_eV_per_atom": -0.518, "band_gap_eV": 1.44, "least_direct_gap_eV": 2.28, "magnetic_order": "none"}, "measured": ["Measured at an unlisted temperature: a = 6.886 Å and c = 8.438 Å (Schimek et al., Journal of Solid State Chemistry, 1996; COD 1509659). The relaxed volume is 1.6% larger. In the measured cell, the relaxed fractional coordinates put every atom within 0.03 Å of its measured place."], "notes_on_the_results": {"notes": ["Relaxed KAg₂SbS₄: space group I-42m, 8 atoms in the primitive cell, 25.40 Å³ per atom, 4.13 g/cm³", "Neighbours: K has 8 S (4 at 3.22 and 4 at 3.55 Å) [KS₈ triangular dodecahedron]. Ag has 4 S at 2.61 Å [AgS₄, with angles of 96 and 143°]. Sb has 4 S at 2.34 Å [SbS₄ tetrahedron]. S has 1 Sb at 2.34 Å, 2 Ag at 2.61 Å and 2 K at 3.22 and 3.55 Å.", "Formation energy: −0.518 eV per atom, from bcc K (space group Im-3m), fcc Ag (space group Fm-3m), rhombohedral Sb (space group R-3m) and orthorhombic S₈ (space group Fddd).", "Magnetism: no moments. No lower state with moments came from a search in r²SCAN, or from a start with high spins in r²SCANh.", "r²SCAN had relaxed the crystal to 25.39 Å³ per atom.", "Band gap (r²SCANh): 1.44 eV, indirect, from the zone-boundary point k = (0, 0, 1) to Γ. The least direct gap is 2.28 eV, at the zone-boundary point k = (0, 0, 1). On this structure r²SCAN's gap is 0.81 eV, and its least direct gap is 1.65 eV. Here k is in the reciprocal axes of the conventional cell."]}, "run_times": {"this_calculation": ["r²SCAN single point, 5 runs (8 atoms): from 9 s (75 k-points) to 22 s (6×6×6 k-mesh) on 4 vCPUs (Intel Xeon), summing to 67 s.", "r²SCAN relaxation, 2 runs (8 atoms): 18 s (75 k-points, 6 steps) and 20 s (5×5×5 k-mesh, 2 steps) on 4 vCPUs (Intel Xeon).", "r²SCANh single point, 3 runs (8 atoms): from 13 s (75 k-points) to 40 s (5×5×5 k-mesh) on 16 vCPUs, summing to 90 s.", "r²SCANh single point, 2 runs (8 atoms, 75 k-points): 35 s and 95 s (spin-polarised) on 16 vCPUs.", "PBEsol+U single point (8 atoms, 16 k-points, spin-polarised): 8 s on 4 vCPUs (Intel Xeon).", "r²SCANh relaxation (8 atoms, 75 k-points, 4 steps): 2.5 min on 16 vCPUs (Intel Xeon).", "r²SCAN single point with band energies, 2 runs (8 atoms, 5×5×5 k-mesh): 12 s (bands at 66 k-points) and 12 s (bands at 6 k-points) on 4 vCPUs (Intel Xeon).", "r²SCANh single point with band energies (8 atoms, 5×5×5 k-mesh, bands at 3 k-points): 36 s on 16 vCPUs (AMD EPYC).", "Together these used 1.9 vCPU-hours."]}}